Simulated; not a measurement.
{"formula": "BaIr2B2", "space_group": "I4/mmm", "property": "core-level shift in X-ray photoemission", "of": {"line": "Ba 3d", "reference": "barium, in space group 229"}, "method": {"name": "r²SCAN without spin–orbit coupling, with a core electron lifted to the Fermi level on one atom in a supercell of 45 atoms, and the valence electrons relaxed (ΔSCF). Our own script subtracts the reference crystal's result", "program": "VASP 6.6.1", "known_error": "In our tests on 43 lines of metals it missed the measured shifts by 0.3 eV on average, and Pd's and Pt's in intermetallics were about 0.6 too high."}, "notes": ["A positive shift is a higher binding energy than the reference's. The initial-state part is from the level's depth in the ground state, and the screening part is positive where the hole is screened less well than in the reference. Satellites, vibrations and surfaces are left out.", "The level's depth is from the crystal's own cell, and the screening part from two runs of the supercell with the same settings, with the hole and without. There the hole's atom is a species of its own, and the others may have softer PAW files.", "The reference was calculated at its measured structure."], "structure": {"cell": {"a": 3.936, "c": 11.465}, "sites": [["Ba", "2a", 0, 0, 0], ["Ir", "4d", 0, 0.5, 0.25], ["B", "4e", 0, 0, 0.3174]], "relaxed_in": "r²SCAN", "starting_structure": "a calculated one from the Materials Project"}, "values": {"binding_energy_from_the_fermi_level_eV": 779.76, "binding_energy_shift_eV": -0.74, "initial_state_part_eV": -1.23, "screening_part_eV": 0.49, "counted_from": "the Fermi level", "reference_counted_from": "the Fermi level"}, "ground_state": {"method": "r²SCAN", "program": "our DFT code", "energy_above_hull_meV_per_atom": 0, "magnetic_order": "none"}, "run_times": {"this_property": ["VASP, r²SCAN ground state with its core levels, 2 runs: 29 s (1 atom, 15×15×15 k-mesh) and 54 s (5 atoms, 972 k-points) on 16 vCPUs.", "VASP, r²SCAN ΔSCF core-level binding energy from a ground state and a core-hole run, 2 runs (3×3×3 k-mesh): 4.4 min (45 atoms) and 5.8 min (27 atoms) on 16 vCPUs.", "Together these used 3.1 vCPU-hours.", "Its runs, timed or not, include those on its reference."]}}